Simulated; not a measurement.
{"formula": "CsI2", "space_group": "I4/mmm", "property": "spin–orbit splittings at the band edges", "method": {"name": "r²SCAN with spin–orbit coupling", "program": "dft", "known_error": "In our tests on 11 semiconductors with no atom heavier than tellurium, r²SCAN's split-off energies were typically 5% under the measured ones (in Carrier and Wei, arXiv:cond-mat/0403409), while its gaps are usually too narrow, and its spin splittings have had only one test against measurement (Sakano et al., arXiv:1205.3005)."}, "notes": ["The bands, and so the gap, were made self-consistent with spin–orbit coupling, with no atom moved.", "The crystal has an inversion, which with time reversal keeps every level twofold, so no band's spins are split.", "Coordinates of k are in the reciprocal axes of the conventional cell.", "The remaining notes are on the crystal's structure and ground state.", "The gap of a halide in r²SCAN+rVV10 is typically 25 to 35% too narrow, by our tests.", "With spin–orbit coupling a gap in r²SCAN+rVV10 is usually too narrow, so it needn't be nearer the real one than the gap without."], "structure": {"cell": {"a": 5.073, "c": 24.165}, "sites": [["Cs", "4e", 0, 0, 0.1429], ["I", "4e", 0, 0, 0.3048], ["I", "4e", 0, 0, 0.4401]], "relaxed_in": "r²SCAN+rVV10", "starting_structure": "a calculated one, made by putting other elements into a structure from the Materials Project or the Crystallography Open Database and relaxing it with the learned potential PET-OMat"}, "values": {"r²SCAN_gap_without_the_coupling_eV": 1.75, "r²SCAN_gap_with_the_coupling_eV": 1.6, "valence_top_at": "zone-boundary point k = (0, 0, 1)", "conduction_bottom_at": "zone-boundary point k = (0, 0, 1)", "valence_spin_splitting_meV": 0, "valence_spin_splitting_coefficient_α_eV_Å": 0, "conduction_spin_splitting_meV": 0, "conduction_spin_splitting_coefficient_α_eV_Å": 0}, "ground_state": {"method": "r²SCAN+rVV10", "program": "dft", "energy_above_hull_meV_per_atom": 38, "magnetic_order": "none"}, "notes_on_the_results": {"notes": ["Without the coupling, neither edge is a threefold level that lies clear of the other bands, so no split-off energy is given."]}, "run_times": {"this_property": ["r²SCAN single point, 2 runs (6 atoms): 4 s (49 k-points) and 5 s (128 k-points) on 4 vCPUs.", "r²SCAN single point with band energies, 3 runs (6 atoms, 49 k-points): from 5 s (bands at 15 k-points) to 23 s (bands at 50 k-points) on 4 vCPUs, summing to 37 s.", "r²SCAN+SOC single point with band energies (6 atoms, 49 k-points, with a search for the band edges over many further k-points): 13 s on 16 vCPUs (Intel Xeon).", "Together these used 6.5 vCPU-minutes."]}}